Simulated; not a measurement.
{"formula": "MnCrF5", "space_group": "C2/c", "property": "refractive index and optical absorption", "method": {"name": "r²SCAN+U by independent particles, moved to HSE06's gap, without excitons, local fields, phonons or spin–orbit coupling", "program": "dft", "known_error": "We have no test on magnets, and in our tests on 54 other crystals with direct gaps over 1.2 eV, it missed the refractive index measured below the gap by 3% on average."}, "notes": ["In a magnet one shift for all transitions is crude, and those within an ion's own shell, which colour many such crystals, are missing.", "The onsets share the error of HSE06's gap. In our tests on 44 magnetic insulators of 3d metals, HSE06 missed the measured gap, mostly an edge of absorption, by 0.7 eV on average, and was usually too wide.", "Coordinates of k are in the reciprocal axes of the conventional cell.", "The remaining notes are on the crystal's structure and ground state.", "In our tests on five chlorides and bromides, the gap in r²SCAN with a U was up to 1.5 eV too narrow. We have tested no fluoride, whose gap may be several eV too narrow.", "r²SCAN+U can choose the wrong magnetic order, or give one to a crystal that really has none."], "caution": "The crystal's structure or ground state is in some doubt; see the notes after the results.", "values": {"refractive_index_at_long_wavelengths": 1.56, "electronic_permittivity": 2.44, "refractive_index_at_589_nm": 1.58, "refractive_index_at_589_nm_by_polarisation": {"along c": 1.53, "along b": 1.57, "perpendicular to the bc plane": 1.65}, "birefringence_at_long_wavelengths": 0.099, "birefringence_at_589_nm": 0.119, "abbe_number": 32, "onset_of_direct_absorption_at_1_per_μm_eV": 4.0, "onset_above_band_gap_eV": 0.26, "onset_of_direct_absorption_at_10_per_μm_eV": 4.86, "direct_absorption_at_589_nm_per_μm": 0, "efficiency_of_an_ideal_solar_cell_0.5_μm_thick_by_direct_absorption_percent": 0.1}, "structure": {"cell": {"a": 8.626, "b": 6.29, "c": 7.381, "beta": 115.37}, "sites": [["Mn", "4e", 0, 0.4634, 0.25], ["Cr", "4a", 0, 0, 0], ["F", "4e", 0, 0.0904, 0.25], ["F", "8f", 0.0196, 0.2989, 0.9674], ["F", "8f", 0.2406, 0.0343, 0.628]], "relaxed_in": "r²SCAN+U (U = 1.7 eV on Mn and 1 eV on Cr)", "starting_structure": "a measured one from the Crystallography Open Database"}, "ground_state": {"method": "r²SCAN+U", "program": "dft", "energy_above_hull_meV_per_atom": 15, "magnetic_order": "ferromagnetic", "kind_of_order_is_decided_in_this_method": false}, "notes_on_the_results": {"notes": ["Every transition is moved up by 1.32 eV, which makes the least direct gap 3.76 eV, as in HSE06. The band gap in HSE06 is 3.73 eV, and without phonons nothing is absorbed between the two.", "The transition across r²SCAN+U's least direct gap, at a point near k = (0, 0.5, 0), is forbidden or nearly so: its Kane energy 2|p|²/m is under 0.01 eV. No transition at that point up to 3.0 eV higher has a mean Kane energy of 1 eV.", "Some polarisation reaches 1 per μm at 3.86 eV, and at 4.31 eV all of them do, a spread of 0.45 eV.", "Up to 11 eV, the mean ε₂, smoothed, has peaks of 2.0 at 5.0 eV, 0.54 at 6.2 eV and 2.4 at 10.2 eV.", "The remaining notes are on the crystal's structure and ground state.", "The magnetic order is undecided, since the lowest states are too close to rank with confidence.", "The gap depends on the order: in r²SCAN+U and on the same k-points, another state, with opposed spins and no net moment, has a gap that is 0.48 eV wider."]}, "run_times": {"this_property": ["HSE06 single point with band energies (14 atoms, 45 k-points, bands at 4 k-points, spin-polarised): 96 s on 16 vCPUs (AMD EPYC).", "r²SCAN+U single point with independent-particle optics, 2 runs (14 atoms, 288 k-points, spin-polarised): 29 s (1 k-point for the optics, 40 empty bands) and 22 min (61 empty bands) on 16 vCPUs (AMD EPYC).", "Together these used 6.4 vCPU-hours."]}}